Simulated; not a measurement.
{"property": "adsorption energy", "adsorbate": "AlMe2(OiPr)", "adsorbate_name": "isopropoxodimethylaluminium", "adsorbate_formula": "C5H13AlO", "surface": "bare Rh(111)", "series": ["Adsorption of compounds of Al on bare Rh(111), changing the ligands", "Adsorption of AlMe2(OiPr) on the close-packed faces of bare metals, changing the metal"], "definition": "The energy of the slab with one adsorbate, less those of the relaxed clean slab and the free adsorbate, so that a negative one means binding. It has no zero-point, thermal or spin–orbit term.", "method": "Plane-wave PAW DFT, with a dipole correction and Gaussian smearing of 0.2 eV, extrapolated to none. r²SCAN+rVV10 relaxed the slabs at a cutoff of 570 eV with a shifted 2×2 mesh, and their energies are single points with a Γ-centred 3×3 mesh. rev-vdW-DF2 and vdW-DF2 each relaxed the lowest structure and its references again, with no search of its own (so a looser form may be lower in it) and with the slab scaled to its own lattice, at 510 eV (570 for vdW-DF2). The free adsorbate is in a box, at Γ with 0.01 eV of smearing, relaxed from a conformer that the learned potential OrbMol chose. The DFT code's cutoffs are the middle of a smooth edge, and its single points have its search for lower electronic states. The slab's runs have no spin, though r²SCAN+rVV10 would lower the clean one's free energy at this smearing by 0.10 eV by making it magnetic, which is probably an artefact.", "slab": "The slab was cut from the bulk crystal, with 4 atomic layers. The lowest 2 are held at the bulk's places. Its cell has 64 Rh, and one adsorbate on one side, which is 1.01 per nm².", "search": "The learned potential PET-MAD with D3 and another learned potential proposed poses from 240 starts and 48 further moves. DFT took a few steps in 16 trials, and went on to relax 6. The search was for the whole molecule, and didn't look for its reactions, whose products may lie much lower. Starts were put in contact, so a barrier may lie between the gas and a structure here.", "known_errors": "Against 16 measured energies of NH₃ and small organic molecules on Cu, Ag, Au and Pt, r²SCAN+rVV10 failed our check. It missed them by 0.22 eV on average (31% of their mean), always binding too strongly, and changes between like cases by 0.22 eV (42%). The other methods' errors in the energies were 11% in rev-vdW-DF2, 34% in vdW-DF2 and 55% in RPBE (4 cases). None of those adsorbates had Al. Against the RPA on its own structures, on Cu, Ru, Mo and TiN, r²SCAN+rVV10 bound molecules more strongly by 0.42 eV on average (44%, in 38 cases), and atoms and radicals by 0.45 eV (12%, in 17). rev-vdW-DF2 did so by 21% and 13%. In 70 random cases, two searches that were at least as thorough as this one differed by over 0.05 eV in five (by up to 1.2 eV, or about 50%), and in a sixth only one of them found a minimum with the molecule whole. So a lower structure is missed in a few per cent or more. In 25 cases, 1.3 to 2 times the area moved the energy by 0.02 eV on average (1%), and 0.19 at most. On ten metallic faces two more held layers moved CO's and O's energies by 0.06 eV on average (2%), and by 0.13 at most.", "notes": ["The energies count from a single molecule, but its vapour can be largely dimers or larger clusters, from which it would bind less strongly."], "doubts": ["Some of these results are doubtful; see the notes after them."], "adsorption_energy_eV": {"r²SCAN+rVV10": -2.75, "rev-vdW-DF2": null, "vdW-DF2": null}, "why_null": {"rev-vdW-DF2": "It didn't keep this form in that functional. It is split into C4H10AlO (bonded to the surface's Rh) and CH3 (bonded to the surface's Rh). Within the adsorbate 1 Al–C bond opened.", "vdW-DF2": "It didn't keep this form in that functional. It is split into C4H10AlO (bonded to the surface's Rh) and CH3 (bonded to the surface's Rh). Within the adsorbate 1 Al–C bond opened."}, "lower_product_from_another_start": {"about": "So in r²SCAN+rVV10 the whole adsorbate is at best metastable. The barrier to this wasn't calculated and may be high, and other products may lie lower.", "binding": "It is split into C4H10AlO (bonded to the surface's Rh) and CH3 (bonded to the surface's Rh). Within the adsorbate 1 Al–C bond opened.", "energy_from_the_same_zero_eV": {"r²SCAN+rVV10": -2.92, "rev-vdW-DF2": -2.47, "vdW-DF2": -1.61}}, "in_r²SCAN+rVV10": {"geometry": {"about": "A bond here is a distance within 0.4 Å of the sum of two covalent radii, or 0.3 Å with H.", "binding": "Its Al is bonded to 2 Rh of the surface; 1 of its C is bonded to 1 Rh of the surface; its O is bonded to 1 Rh of the surface.", "bonds_to_the_surface": {"adsorbate Al (which had bonds to 2 C and 1 O) to surface Rh": {"ang": [2.5, 2.5], "bond_index_ICOBI": [0.42, 0.31]}, "adsorbate C (which had bonds to 1 Al and 3 H) to surface Rh": {"ang": [2.14], "bond_index_ICOBI": [0.52]}, "adsorbate O (which had bonds to 1 C and 1 Al) to surface Rh": {"ang": [2.12], "bond_index_ICOBI": [0.27]}}, "height_of_its_lowest_Al_over_the_outermost_Rh_ang": 2.1, "its_most_changed_bonds_free_and_adsorbed_ang": {"Al–C": [[1.949, 2.326], [1.94, 1.954]], "Al–O": [[1.698, 1.78]], "C–O": [[1.416, 1.43]]}, "largest_move_in_the_slab_but_for_H_ang": {"Rh": 0.21}, "shortest_distance_to_its_periodic_images_ang": 4.19}, "parts_of_the_energy_eV": {"straining_the_slab": 0.22, "straining_the_adsorbate": 2.55, "between_its_periodic_images_without_the_slab": -0.02, "joining_the_two_in_those_shapes": -5.5}, "rVV10's_term_within_the_whole_eV": -0.77, "bader_charges_e": {"net_on_the_adsorbate's_atoms": 0.52, "at_its_closest_bonds_before_and_after": {"adsorbate Al (which had bonds to 2 C and 1 O)": [2.4, 2.35], "adsorbate C (which had bonds to 1 Al and 3 H)": [-0.75, -0.36], "adsorbate O (which had bonds to 1 C and 1 Al)": [-1.43, -1.32], "surface Rh": [-0.06, -0.47]}}, "dipole_of_the_free_adsorbate_debye": 0.88, "work_function_clean_and_covered_eV": [5.23, 4.34], "d_band_centre_of_the_clean_site_from_the_fermi_level_eV": {"Rh": -1.91}, "other_relaxed_structures": [{"binding": "Its Al is bonded to 3 Rh of the surface; 2 of its C are each bonded to 1 Rh of the surface.", "closest_bonds": ["adsorbate Al (which had bonds to 2 C and 1 O) to surface Rh, 2.43 Å", "adsorbate Al (which had bonds to 2 C and 1 O) to surface Rh, 2.45 Å"], "energy_from_the_same_zero_eV": -2.7}], "structure": {"about": "In Å, from the slab's nearest atom, with z along the outward normal.", "cell_ang": [[10.714, 0.0, 0.0], [-5.357, 9.279, 0.0], [0.0, 0.0, 30.0]], "adsorbate": ["Al -0.13 -1.83 2.04", "C -0.87 -2.70 3.63", "H -1.91 -2.38 3.78", "H -0.31 -2.46 4.54", "H -0.88 -3.78 3.51", "C 2.08 -2.56 2.16", "H 1.92 -3.56 2.57", "H 1.81 -1.82 2.93", "H 3.17 -2.41 2.08", "C 1.11 0.71 4.14", "C 0.26 1.09 2.94", "C -1.08 1.68 3.31", "O 0.07 -0.06 2.11", "H 1.27 1.59 4.77", "H 2.08 0.33 3.82", "H 0.61 -0.05 4.74", "H 0.82 1.82 2.33", "H -1.65 1.92 2.40", "H -1.66 0.97 3.90", "H -0.95 2.60 3.88"], "nearest_atoms_of_the_slab": ["Rh 0.00 0.00 0.00", "Rh 1.39 -2.41 0.14", "Rh 4.04 -2.37 -0.07", "Rh 1.35 2.29 -0.07", "Rh -1.37 -2.39 -0.05", "Rh -1.36 2.28 -0.08", "Rh 2.68 -4.72 -0.08", "Rh 2.70 -0.03 -0.08", "Rh -2.70 -0.06 -0.07", "Rh -4.03 2.26 -0.07", "Rh -0.01 -4.70 -0.07", "Rh 0.00 4.59 -0.08", "Rh 5.36 -0.05 -0.07"]}}, "orbital_levels_from_the_vacuum_eV": {"about": "An empty level within 1.2 eV of the vacuum is left out.", "r²SCAN+rVV10": {"free_adsorbate": {"highest_filled": -6.43}}}, "notes_on_the_results": {"doubts": ["It counts as whole, but has 1 Al–C bond stretched by over 18%, and so has gone part of the way to a reaction."]}, "runs_below": "They are those on the slab with its adsorbate, and any that ran out of memory. The references' had like inputs, and are left out with their warnings. The first steps were stopped after six on purpose, which the DFT code can call a failure.", "run_times": ["run in the DFT code that needed more memory: 39 s on 8 vCPUs (AMD EPYC).", "relaxations with a learned potential, and not DFT (84 atoms): 67 s on one shared H100.", "search for poses with the learned potential PET-MAD-S 1.6.0 and D3 (84 atoms): 1,114 s on 16 vCPUs (Intel Xeon).", "r²SCAN+rVV10 first steps from several poses in the DFT code, 5 runs (84 atoms): 740 to 2,029 s each on 8 vCPUs (AMD EPYC, Intel Xeon).", "r²SCAN+rVV10 relaxation, 6 runs (84 atoms): 95 to 1,161 s each on 8 vCPUs (AMD EPYC, Intel Xeon).", "r²SCAN+rVV10 single point, 3 runs (84 atoms): 859 to 1,040 s each on 8 vCPUs (AMD EPYC, Intel Xeon).", "rev-vdW-DF2 relaxation, 2 runs (84 atoms): 538 to 1,406 s each on 8 vCPUs (AMD EPYC, Intel Xeon).", "rev-vdW-DF2 single point, 2 runs (84 atoms): 114 to 318 s each on 8 vCPUs (Intel Xeon).", "vdW-DF2 relaxation, 2 runs (84 atoms): 614 to 953 s each on 8 vCPUs (AMD EPYC).", "vdW-DF2 single point, 2 runs (84 atoms): 198 to 203 s each on 16 vCPUs (Intel Xeon)."]}